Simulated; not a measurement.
{"step": "Cu(Me-amd)* → Cu* + Me-amd*", "covered_by": "CH3*, 10 in the cell, or 6.8 a nm²", "abbreviations": {"Me-amd": "N,N'-dimethylacetamidinate, C4H9N2"}, "face": "θ-CuAl₂(001)", "about": "Part of a network of reactions for the thermal atomic layer deposition of CuAl2 on itself. The slab was cut from the crystal at rev-vdW-DF2's lattice (a = 6.044, c = 4.870 Å), and is 7.1 Å thick, with its lowest 55% of atoms held and Al outermost. In rev-vdW-DF2 it had the lowest surface energy of 29 endings of 9 low-index faces that aren't polar, each in its smallest cell, at chemical potentials midway between those of the film's equilibria with its two neighbouring solids. In rev-vdW-DF2's tests of this slab with Cl, CO and an adatom, a finer k-mesh than the energies' moved an energy of adsorption by up to 0.07 eV (5.8%), a wider cell (where the site was the same) by 0.02 eV (1.8%), and more held layers by 0.10 eV (8.0%), where the percentages are of those energies' mean size. The film is taken to be this form of the crystal, though it may grow in another, or be amorphous.", "method": "Plane-wave PAW DFT in our DFT code. rev-vdW-DF2 made the structures and vibrations, from starts that learned potentials proposed, and r²SCAN+rVV10, optB88-vdW and RPBE are single points on those structures. optB88-vdW is close kin to rev-vdW-DF2, so their agreement shows little. RPBE has no dispersion, so it binds large fragments too weakly, to the slab and to each other. A star marks what is adsorbed. Energies are electronic, with no zero-point energy unless they say so. PET-MAD ran with D3 dispersion. The slab is Al64Cu24, with its lowest 48 atoms held, in a cell of 1.46 nm² by 25 Å, with a dipole correction. Its k-mesh is 3×3 for structures and 3×3 for energies, which are extrapolated from a Gaussian smearing of 0.2 eV. Each energy had a search for lower electronic states. rev-vdW-DF2's also tested for a magnet, and the other methods have spin only where it found one. In a bond or a structure the slab's atoms are marked (s) and the layer's (l), and z is from the slab's highest atom under the layer alone. Atoms count as bonded within 1.22 times the sum of their covalent radii plus 0.1 Å, and hollows of different stacking aren't told apart. Wavenumbers are with the slab held still, so by the reduced mass the stretch of a bond to one of its atoms is too low, by up to about half where that atom is much the lighter. The layer is held still too, so the stretch of a heavy atom's bond to one of its light atoms can be several times too low. The layer's copies are spectators, and whatever the equation names is added to them. Every structure has that same count, which stay whole on the slab but are arranged anew, and its energy is taken against the layer alone, as its own search arranged it, which needn't be the lowest way. What is added can squeeze the spectators into the rest of a small cell, which can cost more than on a wide face at this coverage. Only a metal atom that is added, bare or in a complex, may bond to spectators, and not if one of its ligands is their like. Any other bond to one counts as another species, and so as another step. Whether such a layer would form, or last at a process's temperature, isn't tested here. Each reactant and product is at its lowest found, in a cell of its own with the whole layer. But Cu(Me-amd)* was sought by landing the free molecule, so a lower form may lie behind a barrier. A path may pass through such a form, and the values still count from the given one.", "the_layer_alone_in_rev-vdW-DF2": {"copies_by_their_bonds": {"C to 1 Al": 10}, "it_rebuilds_the_face": "It moves atoms of the slab by up to about 0.9 Å."}, "search": "The learned potential PET-MAD began 32 scans, tried tops in 64 further arrangements of the spectators, and refined the lowest. A further search put DFT's top on the clean face among the spectators. DFT tried only the lowest few paths, and a lower one may exist. Moves between sites, of the spectators too, are taken to be faster than the step.", "known_errors": ["Against 15 barriers of small molecules on Ru, Rh, Ir and NiAl, derived from measurements (three are those of functionals that match molecular beams, one of them RPBE), the mean absolute error was 0.41 eV (46% of the mean size) in rev-vdW-DF2, 0.50 (55%) in r²SCAN+rVV10, 0.35 (39%) in optB88-vdW and 0.16 (18%) in RPBE. On average rev-vdW-DF2 put the 7 from the gas 0.56 eV (77%) too low, the 5 splittings on the surface 0.29 eV (31%) too low and the 3 recombinations 0.28 eV (22%) too high. In rev-vdW-DF2, 29 differences between them of over 0.2 eV (0.87 on average) were 58% off, and 86% had the right sign. So rev-vdW-DF2 missed our pass mark (0.2 eV and 25%, with differences under 50% off and 85% right in sign). RPBE met it. Trends between faces are barely tested. No measured case had a halogen, a precursor or a large ligand, or was on Mo or a silicide.", "In all 26 whole reactions that were checked against tabulated enthalpies (of metal halides, carbonyls and RuO₄), all four methods put the way from the gaseous precursor to the film too far uphill, by a mean 1.6 to 1.9 eV a molecule (47% to 57% of the mean size). Their spread doesn't show this error, and how it's shared among the steps is unknown.", "That check is of clean faces. Among spectators only two values were checked, water's binding among O on Ru and CO's barrier to burning among O on Rh (with 0.44 of a layer, against the measured 0.5), and the mean absolute error was 0.18 eV (20% of the mean size) in rev-vdW-DF2, 0.33 (37%) in r²SCAN+rVV10, 0.18 (21%) in optB88-vdW and 0.27 (30%) in RPBE. These are too few for a pass.", "A lower arrangement may exist. A fragment that is no step's reactant has seldom had such a start.", "Of 161 random states and tops on covered faces, a search twice as long from another seed found one lower by over 0.1 eV for 29 (18%), by 1.12 eV at most, and only a higher one for 25. It found one for 1 of the 2 that had none.", "In 14 random cases with no spin in the narrower cells, VASP's r²SCAN+rVV10 gave the saddles' heights over their two ends within 0.008 eV of this program's on average (1.0% of their mean size), and 0.04 eV at worst."], "outcome": "The top is a saddle that was converged on DFT's forces, with a negative curvature along its mode. DFT relaxations from its two sides gave the structures before and after it. Those could stop at 0.05 eV/Å, so either may be a shelf and no true minimum.", "top_above_the_reactants_eV": {"covered": {"rev-vdW-DF2": 0.21, "r²SCAN+rVV10": 0.43, "optB88-vdW": 0.14, "RPBE": 0.57, "range": "0.43 eV, 127% of their mean size (0.29 eV without RPBE)"}, "clean": {"rev-vdW-DF2": 0.27, "r²SCAN+rVV10": 0.35, "optB88-vdW": 0.21, "RPBE": 0.42}}, "top_above_the_free_molecule_eV": {"covered": {"rev-vdW-DF2": -3.29, "r²SCAN+rVV10": -3.87, "optB88-vdW": -3.39, "RPBE": -0.89, "range": "2.98 eV, 104% of their mean size (0.58 eV without RPBE)", "signs": "agree"}, "clean": {"rev-vdW-DF2": -4.16, "r²SCAN+rVV10": -4.48, "optB88-vdW": -4.27, "RPBE": -2.99}}, "rise_of_the_top_from_the_clean_face_eV": {"rev-vdW-DF2": 0.87, "r²SCAN+rVV10": 0.61, "optB88-vdW": 0.88, "RPBE": 2.1, "range": "1.49 eV, 134% of their mean size (0.27 eV without RPBE)", "signs": "agree"}, "entrance": "PET-MAD pressed the molecule through the layer onto the slab and lifted it off in several ways, and DFT relaxed only the highest point of the lowest one or two, with the height of its centre held and springs that keep its bonds from stretching far, which can raise it. A point whose layer then moved by over 0.8 Å is passed over, so the easiest way in may be lower. It lay 4.0 Å from the slab, and at -0.84 eV against the free molecule in rev-vdW-DF2. So no clear barrier over the gas was seen, but the potential may hide one further in. The layer moved by up to 0.7 Å in that relaxation, so a point further in may lie higher.", "rates": {"about": "By transition-state theory, at kT/h over the highest in free energy of the top and the two sides, with no tunnelling, diffusion or count of equivalent paths. Where two fragments meet, a constant is per site, and is to be multiplied by both coverages. The adsorbate's atoms vibrate harmonically on a rigid slab, with imaginary modes and those under 50 cm⁻¹ raised to that, which understates the entropy of what is loosely bound. They leave out the layer's own vibrations and the entropy of its arrangements. The products apart have no energy here, so no rise to them is counted.", "°C": [200, 300, 400], "forward": {"rev-vdW-DF2_zero_point_change_to_the_top_eV": -0.02, "rev-vdW-DF2_prefactor_over_the_top_at_300_°C_per_s": "8.2e+11", "log10_rate_constant_per_s": {"rev-vdW-DF2": [9.9, 10.2, 10.5], "r²SCAN+rVV10": [7.5, 8.3, 8.8], "optB88-vdW": [10.6, 10.8, 11.0], "RPBE": [6.0, 7.0, 7.8], "range": [4.6, 3.8, 3.2], "range_without_RPBE": [3.1, 2.5, 2.2]}}, "from_the_gas": {"about": "Of an ideal gas that is trapped at every collision, and then either leaves or takes this step, on 15 sites a nm². It assumes a free way to where the path begins, which may be a ready hole in the layer, so the real chance may be orders of magnitude lower.", "collisions_per_site_and_s_at_10_Pa": [6600.0, 6000.0, 5600.0], "log10_chance_per_collision_if_the_way_in_is_free": {"rev-vdW-DF2": [0.0, 0.0, 0.0], "r²SCAN+rVV10": [0.0, 0.0, 0.0], "optB88-vdW": [0.0, 0.0, 0.0], "RPBE": [-0.3, -1.5, -2.4], "range": [0.3, 1.5, 2.4], "range_without_RPBE": [0.0, 0.0, 0.0]}}}, "in_rev-vdW-DF2": {"apart": {"Cu(Me-amd)*": "Cu to 4 Al and 1 Cu; N to 1 Al", "Cu*": "Cu to 6 Al and 2 Cu"}, "along_the_path": {"before": {"eV_against_the_top_on_the_structures_mesh": -0.16, "parting_Cu1–N12_Å": 2.04, "bonded": "Cu to 5 Al and 2 Cu; N to 1 Al"}, "top": {"eV_against_the_top_on_the_structures_mesh": 0.0, "parting_Cu1–N12_Å": 2.32, "bonded": "Cu to 5 Al and 2 Cu; N to 1 Al"}, "after": {"eV_against_the_top_on_the_structures_mesh": -0.88, "parting_Cu1–N12_Å": 3.51, "bonded": "Cu to 7 Al and 2 Cu; N to 1 Al (×2)"}}, "at_the_top": {"bonds_to_the_slab_Å": {"Cu1–Al(s)": [2.4, 2.42, 2.43, 2.46, 2.59], "Cu1–Cu(s)": [2.6, 2.73], "N6–Al(s)": [1.9]}, "own_bonds_Å": {"C2–N6": 1.46, "N6–C7": 1.35, "C7–C8": 1.51, "Cu1–N12": 2.32, "C7–N12": 1.33, "N12–C13": 1.46}, "bader_charge_e": -1.98, "bader_charges_e": {"Cu1": -1.22, "C2": 0.34, "N6": -1.37, "C7": 1.01, "C8": 0.01, "N12": -1.18, "C13": 0.31}, "work_function_eV": {"the_layer_alone": 4.59, "with_it": 4.01}, "wavenumbers_cm-1": "66 89 102 130 140 155 181 187 197 230 240 270 296 317 358 448 526 568 602 812 967 1002 1029 1077 1089 1105 1127 1151 1344 1367 1370 1410 1412 1431 1438 1440 1446 1465 1491 2911 2917 2946 2973 2974 3000 3003 3028 3062", "to_the_nearest_spectators_Å": ["H4–H(l) 2.31", "H14–H(l) 2.41", "H16–H(l) 2.52"], "structure_Å": "Cu1 0.00 0.00 -0.46; C2 1.37 2.94 2.80; H3 2.38 2.99 3.25; H4 1.23 3.87 2.23; H5 0.62 2.92 3.61; N6 1.21 1.81 1.88; C7 1.17 0.56 2.39; C8 1.41 0.39 3.87; H9 1.83 -0.60 4.09; H10 0.47 0.49 4.44; H11 2.11 1.14 4.25; N12 0.90 -0.49 1.62; C13 0.66 -1.75 2.32; H14 1.59 -2.25 2.63; H15 0.02 -1.63 3.21; H16 0.12 -2.42 1.64; Al(s) 0.42 -0.35 -2.86; Cu(s) 2.43 0.63 -1.52; Cu(s) -0.54 -2.39 -1.31; Al(s) -1.77 1.85 -0.12; Al(s) -2.14 -0.92 0.22; Al(s) 1.02 2.12 0.02; Al(s) 1.78 -1.63 -0.45; H(l) 3.05 5.29 2.21; H(l) 3.92 -2.84 2.50; H(l) -1.98 -3.48 2.55"}}, "doubts": ["Some of these results are doubtful; see the notes after them."], "notes_on_the_results": {"doubts": ["Cu(Me-amd)*, with the layer, moves an atom of the slab by about 1.08 Å, so it doesn't simply lie on the face as that was cut.", "In rev-vdW-DF2 1 of 5 starts of Cu(Me-amd)* on the clean face didn't stay as they were. The lowest of those became Cu* + Me-amd*, 0.28 eV below the given state, which may be short-lived.", "Cu*, with the layer, moves an atom of the slab by about 1.15 Å, so it doesn't simply lie on the face as that was cut.", "Cu* has an atom of Cu sunk below the slab's outer ones. Sites under a face weren't sought, so another face's or fragment's may have been missed.", "Cu* on the clean face moves distant atoms of the slab by up to 0.63 Å, so its energy may include a change of the face itself.", "On a rigid slab the saddle has no imaginary mode, so its lowest one is left out of the rates.", "The top, with the layer, moves an atom of the slab by about 1.27 Å, so it doesn't simply lie on the face as that was cut."]}, "run_times": ["a search for a fragment's layers with the learned potential PET-MAD (168 atoms): 4,429 s on 16 vCPUs (AMD EPYC).", "anneals by molecular dynamics, and relaxations with a learned potential, and not DFT (128 atoms): 102 s on one shared H100.", "relaxations with a learned potential, and not DFT (128 atoms): 1 s on one shared H100.", "rev-vdW-DF2 relaxation of a slab in our DFT code, 5 runs (128 atoms): 74 to 338 s each on 16 vCPUs (AMD EPYC).", "rev-vdW-DF2 single point on a slab in our DFT code, with a search for lower electronic states, 4 runs (128 to 144 atoms): 90 to 306 s each on 16 vCPUs (AMD EPYC, Intel Xeon).", "a search for a fragment's poses with the learned potential PET-MAD (104 atoms): 930 s on 16 vCPUs (AMD EPYC).", "a search for a step's saddles with the learned potential PET-MAD, 3 runs (104 to 144 atoms): 848 to 4,254 s each on 16 vCPUs (AMD EPYC).", "a search for a fragment's poses among spectators with the learned potential PET-MAD (144 atoms): 5,022 s on 16 vCPUs (Intel Xeon).", "rev-vdW-DF2 search for a saddle and its ends in our DFT code, with the learned potential PET-MAD choosing the steps, 3 runs (144 atoms): 519 to 829 s each on 32 vCPUs (AMD EPYC, Intel Xeon).", "r²SCAN+rVV10 single point on a slab in our DFT code, with a search for lower electronic states, 2 runs (128 to 144 atoms): 349 to 405 s each on 16 vCPUs (Intel Xeon).", "optB88-vdW single point on a slab in our DFT code, with a search for lower electronic states, 2 runs (128 to 144 atoms): 42 to 55 s each on 16 vCPUs (AMD EPYC, Intel Xeon).", "RPBE single point on a slab in our DFT code, with a search for lower electronic states, 2 runs (128 to 144 atoms): 42 to 181 s each on 16 vCPUs (AMD EPYC, Intel Xeon).", "rev-vdW-DF2 force constants of an adsorbate by finite differences in our DFT code, 3 runs (144 atoms): 1,064 to 2,381 s each on 16 vCPUs (AMD EPYC, Intel Xeon)."]}